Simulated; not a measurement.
{"formula": "Dy2Pd2Pb", "space_group": "P4/mbm", "property": "vacancy", "of": {"defect": "Pd vacancy", "charge": 0}, "method": {"name": "r²SCAN supercell, relaxed in a fixed cell", "program": "our DFT code", "known_error": "In 25 pure metals the vacancy's energy was 0.3 eV from the measured one on average and up to 1.1 eV off; no alloy or metallic compound was checked, and of magnetic compounds only two oxides, whose O vacancies were 0.3 and 0.9 eV too high."}, "notes": ["It is in a supercell of 60 atoms that repeats every 11.1 Å.", "The 4f electrons of Dy are held in the core, so their moments are left out, and their number can't change beside a vacancy.", "In the compound the chemical potential of Pd is at most its element's, and wherever it is lower, the vacancy costs less by as much.", "The values leave out spin–orbit coupling.", "The remaining notes are on the crystal's structure and ground state.", "Dy is calculated as trivalent, with its 4f electrons held in the core, so their moment and levels are left out. Its PAW file is pslibrary's, regenerated with an added f projector that was set by agreement with VASP.", "The ground state's values with spin–orbit coupling are our DFT code's without it, plus the changes that VASP finds in r²SCAN, since our DFT code can't add it with our PAW files that hold 4f electrons in the core."], "structure": {"cell": {"a": 7.819, "c": 3.623}, "sites": [["Dy", "4g", 0.1722, 0.6722, 0], ["Pd", "4h", 0.3749, 0.8749, 0.5], ["Pb", "2b", 0, 0, 0.5]], "relaxed_in": "r²SCAN", "starting_structure": "a measured one from the Crystallography Open Database"}, "values": {"formation_energy_with_its_atom_put_in_its_element_eV": 1.62, "the_same_with_no_atom_moved_eV": 1.69, "element_as": "fcc Pd (space group Fm-3m, ferromagnetic in r²SCAN, unlike the real metal; the moments lower that metal by about 10 meV per Pd atom)", "change_of_net_moment_without_4f_moments_muB": 0.0}, "ground_state": {"method": "r²SCAN", "program": "our DFT code", "energy_above_hull_meV_per_atom": 0, "magnetic_order_without_4f_moments": "none"}, "notes_on_the_results": {"notes": ["Relaxing moves the nearest atoms: 1 Pd by 0.17 Å inwards; 6 Dy by under 0.01 Å; 2 Pb by under 0.01 Å.", "A learned potential (PET-OMat) gave DFT its first guess, and found no other low minimum by pushing the atoms around this vacancy."]}, "run_times": {"this_property": ["The learned potential PET-OMat, relaxations of a supercell with a vacancy (59 atoms, 1 defect position): 22 s on 16 vCPUs (AMD EPYC).", "Our DFT code, r²SCAN relaxation in a fixed cell, 2 runs (16 k-points): 35 s (60 atoms, 3 steps) and 42 s (59 atoms, 4 steps) on 16 vCPUs (AMD EPYC).", "Our DFT code, r²SCAN single point, 5 runs: from 13 s (10 atoms, 882 k-points) to 3.5 min (59 atoms, 147 k-points) on 16 vCPUs (AMD EPYC), summing to 7.0 min.", "Our DFT code, r²SCAN single point (10 atoms, 96 k-points): 9 s on 4 vCPUs (AMD EPYC).", "Together these used 2.3 vCPU-hours.", "Its runs, timed or not, include those on the perfect crystal, but not any shared ones behind its element's energy."]}}